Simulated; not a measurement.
{"step": "Al(EtCp)I2* → Al(EtCp)I* + I*", "abbreviations": {"EtCp": "ethylcyclopentadienyl, C7H9"}, "face": "IrAl(110)", "about": "Part of a network of reactions for the thermal atomic layer deposition of IrAl on itself. The slab was cut from the crystal at rev-vdW-DF2's lattice (a = 3.006 Å), and is 6.5 Å thick, with its lowest 50% of atoms held and Al and Ir outermost. In rev-vdW-DF2 it had the lowest surface energy, by only 1 to 3%, of 8 endings of 5 low-index faces that aren't polar, each in its smallest cell, at chemical potentials midway between those of the film's equilibria with its two neighbouring solids. In rev-vdW-DF2's tests of this slab with Cl, CO and an adatom, a finer k-mesh than the energies' moved an energy of adsorption by up to 0.04 eV (2.2%), a wider cell (where the site was the same) by 0.02 eV (1.0%), and more held layers by 0.08 eV (4.1%), where the percentages are of those energies' mean size.", "method": "Plane-wave PAW DFT in our DFT code. rev-vdW-DF2 made the structures and vibrations, from starts that learned potentials proposed, and r²SCAN+rVV10, optB88-vdW and RPBE are single points on those structures. optB88-vdW is close kin to rev-vdW-DF2, so their agreement shows little, and RPBE has no dispersion, so it binds large fragments too weakly. A star marks what is adsorbed. Each fragment is alone in its cell on a clean face, where a film that grows is crowded and rough. Energies are electronic, with no zero-point energy unless they say so. The slab is Al56Ir56, with its lowest 56 atoms held, in a cell of 1.79 nm² by 25 Å, with a dipole correction. Its k-mesh is 2×2 shifted for structures and 2×2 shifted for energies, which are extrapolated from a Gaussian smearing of 0.2 eV. Each energy had a search for lower electronic states. rev-vdW-DF2's also tested for a magnet, and the other methods have spin only where it found one. Wavenumbers are with the slab held still, so by the reduced mass the stretch of a bond to one of its atoms is too low, by up to about half where that atom is much the lighter. Reactants and products are each at their lowest found, and apart, from runs that aren't among those timed here. Free molecules and solids were relaxed in rev-vdW-DF2 too, in cells and meshes of their own, and each method has one cutoff for them and the slab. Atoms count as bonded within 1.22 times the sum of their covalent radii plus 0.1 Å, and hollows of different stacking aren't told apart.", "search": "The learned potential PET-MAD began 18 scans and 40 guesses with the bonds half made, and refined the lowest, which it also tried at 24 other places. Another learned potential climbed from 32 copies of the lowest tops. A second search began from a low pose of Al(EtCp)I2* that DFT had relaxed. DFT tried 4 of the lowest paths, and a lower one may exist. Moves between sites and conformers are taken to be faster than the step. One calculator jumped between all these structures, which is the likely cause of any warning on its trajectory's energy.", "known_errors": ["Against 15 barriers of small molecules on Ru, Rh, Ir and NiAl, derived from measurements (three are those of functionals that match molecular beams, one of them RPBE), the mean absolute error was 0.41 eV (46% of the mean size) in rev-vdW-DF2, 0.50 (55%) in r²SCAN+rVV10, 0.35 (39%) in optB88-vdW and 0.16 (18%) in RPBE. On average rev-vdW-DF2 put the 7 from the gas 0.56 eV (77%) too low, the 5 splittings on the surface 0.29 eV (31%) too low and the 3 recombinations 0.28 eV (22%) too high. In rev-vdW-DF2, 29 differences between them of over 0.2 eV (0.87 on average) were 58% off, and 86% had the right sign. So rev-vdW-DF2 missed our pass mark (0.2 eV and 25%, with differences under 50% off and 85% right in sign). RPBE met it. Trends between faces are barely tested. No measured case had a halogen, a precursor or a large ligand, or was on Mo or a silicide.", "In all 26 whole reactions that were checked against tabulated enthalpies (of metal halides, carbonyls and RuO₄), all four methods put the way from the gaseous precursor to the film too far uphill, by a mean 1.6 to 1.9 eV a molecule (47% to 57% of the mean size). Their spread doesn't show this error, and how it's shared among the steps is unknown.", "A random 162 steps were searched again on PET-MAD alone, about three times as hard and from another seed. In rev-vdW-DF2 its top was over 0.1 eV lower (about 14% of a typical barrier) in 24, and that much higher in 11. Only 10 of the lower ones were converged saddles that lead to the products, and those were at most 0.5 eV lower.", "As a test of the program alone, VASP made r²SCAN+rVV10 single points on the same structures for 1099 steps of smaller fragments without spin. Its barriers differed from our DFT code's by a mean 0.004 eV (0.6% of their mean size), and by at most 0.03."], "outcome": "The top is a saddle that was converged on DFT's forces, with a negative curvature along its mode. DFT relaxations from its two sides gave the structures before and after it. Those could stop at 0.05 eV/Å, so either may be a shelf and no true minimum. It's the highest point of a path of several stages, not all of which DFT followed. This stage only stretches the bond past its limit, and the step then ends over a later saddle, 0.07 eV lower in rev-vdW-DF2.", "top_above_the_reactants_eV": {"rev-vdW-DF2": 0.03, "r²SCAN+rVV10": 0.01, "optB88-vdW": 0.05, "RPBE": 0.03, "range": "0.04 eV, of values near zero (0.04 eV without RPBE)"}, "top_above_the_free_molecule_eV": {"rev-vdW-DF2": -3.63, "r²SCAN+rVV10": -4.13, "optB88-vdW": -3.4, "RPBE": -1.5, "range": "2.63 eV, 83% of their mean size (0.73 eV without RPBE)", "signs": "agree"}, "reaction_energy_eV": {"rev-vdW-DF2": -0.43, "r²SCAN+rVV10": -0.5, "optB88-vdW": -0.36, "RPBE": -0.33, "range": "0.17 eV, 42% of their mean size (0.14 eV without RPBE)", "signs": "agree"}, "rates": {"about": "By transition-state theory, at kT/h over the highest in free energy of the top and the two sides, with no tunnelling, diffusion or count of equivalent paths. Where two fragments meet, a constant is per site, and is to be multiplied by both coverages. The adsorbate's atoms vibrate harmonically on a rigid slab, with imaginary modes and those under 50 cm⁻¹ raised to that, which understates the entropy of what is loosely bound.", "°C": [200, 300, 400], "forward": {"rev-vdW-DF2_zero_point_change_to_the_top_eV": -0.01, "rev-vdW-DF2_prefactor_over_the_top_at_300_°C_per_s": "1.9e+12", "log10_rate_constant_per_s": {"rev-vdW-DF2": [12.1, 12.1, 12.1], "r²SCAN+rVV10": [12.2, 12.2, 12.3], "optB88-vdW": [11.8, 11.9, 12.0], "RPBE": [12.0, 12.1, 12.1], "range": [0.4, 0.3, 0.3], "range_without_RPBE": [0.4, 0.3, 0.3]}}, "backward": {"rev-vdW-DF2_zero_point_change_to_the_top_eV": 0.02, "rev-vdW-DF2_prefactor_over_the_top_at_300_°C_per_s": "2.8e+12", "log10_rate_constant_per_s": {"rev-vdW-DF2": [7.4, 8.3, 8.9], "r²SCAN+rVV10": [6.8, 7.8, 8.5], "optB88-vdW": [8.0, 8.7, 9.3], "RPBE": [8.5, 9.2, 9.7], "range": [1.7, 1.4, 1.2], "range_without_RPBE": [1.2, 0.9, 0.8]}}, "from_the_gas": {"about": "Of an ideal gas that is trapped at every collision, and then either leaves or takes this step, on 15 sites a nm².", "collisions_per_site_and_s_at_10_Pa": [4200.0, 3800.0, 3500.0], "log10_chance_per_collision": {"rev-vdW-DF2": [0.0, 0.0, 0.0], "r²SCAN+rVV10": [0.0, 0.0, 0.0], "optB88-vdW": [0.0, 0.0, 0.0], "RPBE": [0.0, 0.0, 0.0], "range": [0.0, 0.0, 0.0], "range_without_RPBE": [0.0, 0.0, 0.0]}}}, "in_rev-vdW-DF2": {"apart": {"Al(EtCp)I2*": "Al to 1 Al and 1 Ir; C to 1 Ir (×4); C to 1 Al; I to 1 Ir", "Al(EtCp)I*": "Al to 2 Al and 2 Ir; C to 1 Ir (×4); C to 1 Al", "I*": "I to 1 Al and 2 Ir"}, "along_the_path": {"before": {"eV_against_the_top_on_the_structures_mesh": -0.03, "parting_Al1–I19_Å": 2.73, "bonded": "Al to 1 Al and 1 Ir; C to 1 Ir (×4); C to 1 Al; I to 1 Ir"}, "top": {"eV_against_the_top_on_the_structures_mesh": 0.0, "parting_Al1–I19_Å": 2.87, "bonded": "Al to 1 Al and 2 Ir; C to 1 Ir (×4); C to 1 Al; I to 1 Ir"}, "after": {"eV_against_the_top_on_the_structures_mesh": -0.22, "parting_Al1–I19_Å": 3.45, "bonded": "Al to 1 Al and 2 Ir; C to 1 Ir (×4); C to 1 Al; I to 1 Al and 2 Ir"}}, "at_the_top": {"bonds_to_the_slab_Å": {"Al1–Ir(s)": [2.45, 2.94], "Al1–Al(s)": [2.64], "C9–Ir(s)": [2.24], "C10–Ir(s)": [2.22], "C12–Al(s)": [2.39], "C14–Ir(s)": [2.22], "C16–Ir(s)": [2.23], "I19–Ir(s)": [2.77]}, "own_bonds_Å": {"C2–C6": 1.53, "C6–C9": 1.52, "C9–C10": 1.45, "Al1–C12": 2.12, "C10–C12": 1.52, "C12–C14": 1.52, "C9–C16": 1.51, "C14–C16": 1.45, "Al1–I18": 2.54, "Al1–I19": 2.87}, "bader_charge_e": -0.06, "bader_charges_e": {"Al1": 2.04, "C2": 0.03, "C6": 0.05, "C9": -0.12, "C10": -0.14, "C12": -0.7, "C14": -0.13, "C16": -0.17, "I18": -0.71, "I19": -0.37}, "work_function_eV": {"clean": 5.18, "with_it": 4.88}, "d_band_centre_of_the_bonded_atoms_when_clean_eV": -1.7, "largest_move_of_a_slab_atom_Å": 0.16, "wavenumbers_cm-1": "16i 30 39 49 68 86 94 111 129 151 190 209 226 243 275 321 353 390 405 451 555 597 666 756 773 827 867 884 928 933 962 971 1001 1020 1034 1036 1112 1157 1177 1226 1274 1294 1297 1346 1361 1425 1444 1449 2840 2901 2940 2942 3009 3020 3045 3051 3057", "structure_Å": "Al1 0.00 0.00 1.95; C2 -1.73 5.13 4.31; H3 -2.71 4.66 4.48; H4 -1.69 6.05 4.92; H5 -0.96 4.44 4.68; C6 -1.51 5.48 2.83; H7 -2.28 6.20 2.50; H8 -0.53 5.97 2.71; C9 -1.54 4.23 1.97; C10 -0.42 3.30 1.97; H11 0.51 3.60 2.44; C12 -0.93 1.88 2.24; H13 -0.78 1.72 3.34; C14 -2.42 1.99 2.00; H15 -3.09 1.27 2.47; C16 -2.80 3.39 1.93; H17 -3.71 3.77 2.39; I18 -0.31 -1.34 4.09; I19 2.58 1.10 2.52; Al(s) -0.58 1.56 -0.10; Ir(s) 1.93 0.73 -0.15; Ir(s) -0.58 -1.05 -0.18; Ir(s) -0.63 4.15 -0.08; Ir(s) -3.02 2.46 -0.09"}}, "notes": ["Whatever has over nine atoms other than H is in a wider cell than the rest. Each energy is taken against its own cell's clean slab.", "No barrier was sought between the gas and its adsorbed state."], "doubts": ["Some of these results are doubtful; see the notes after them."], "notes_on_the_results": {"doubts": ["Al(EtCp)I2* has a ring that lies on the slab, and holds its Al by only one carbon, so it's well on the way to splitting.", "Al(EtCp)I* has a ring that lies on the slab, and holds its Al by only one carbon, so it's well on the way to splitting."]}, "run_times": ["a search for a fragment's poses with the learned potential PET-MAD (131 atoms): 1,354 s on 16 vCPUs (AMD EPYC).", "a search for a step's saddles with the learned potential PET-MAD, 2 runs (131 atoms): 798 to 1,632 s each on 16 vCPUs (AMD EPYC, Intel Xeon).", "rev-vdW-DF2 search for a saddle and its ends in our DFT code, with the learned potential PET-MAD choosing the steps, 3 runs (131 atoms): 959 to 3,426 s each on 16 vCPUs (AMD EPYC, Intel Xeon).", "rev-vdW-DF2 relaxation of a slab in our DFT code (112 atoms): 81 s on 16 vCPUs (AMD EPYC).", "rev-vdW-DF2 single point on a slab in our DFT code, with a search for lower electronic states, 3 runs (112 to 131 atoms): 57 to 543 s each on 16 vCPUs (AMD EPYC, Intel Xeon).", "r²SCAN+rVV10 single point on a slab in our DFT code, with a search for lower electronic states, 2 runs (112 to 131 atoms): 245 to 607 s each on 16 vCPUs (AMD EPYC, Intel Xeon).", "optB88-vdW single point on a slab in our DFT code, with a search for lower electronic states, 2 runs (112 to 131 atoms): 75 to 84 s each on 16 vCPUs (AMD EPYC, Intel Xeon).", "RPBE single point on a slab in our DFT code, with a search for lower electronic states, 2 runs (112 to 131 atoms): 50 to 89 s each on 16 vCPUs (AMD EPYC, Intel Xeon).", "searches for saddles and their ends with a learned potential, and not DFT (131 atoms): 35 s on one shared H100.", "rev-vdW-DF2 force constants of an adsorbate by finite differences in our DFT code, 4 runs (131 atoms): 875 to 2,469 s each on 16 vCPUs (AMD EPYC, Intel Xeon)."]}